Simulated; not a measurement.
{"formula": "Na6IF12", "space_group": "R-3", "property": "electric field gradients and quadrupole couplings", "method": {"name": "r²SCAN", "program": "dft", "known_error": "In our tests on 74 crystals, none a known magnet or with a U, 83 quadrupole couplings lay typically 10% from the measured ones, but small ones can be far off, and in four salts with nearly degenerate d orbitals Fe's Mössbauer splittings were mostly 1.6 to 3 times too large."}, "notes": ["The gradients are for atoms at rest. Vzz is the tensor's principal value of largest size. A coupling is the size of eQVzz/h, for the isotope's tabulated quadrupole moment Q (Stone, IAEA, INDC(NDS)-0833, 2021). A site's number counts its element's sites in the structure's order.", "Spin–orbit coupling is left out, which can move the gradients at and beside I. In our tests it moved some heavy elements' by next to nothing, and Bi's in Bi₂Se₃ by over half.", "The gradients are those of the magnetic state, whose order, uneven filling of the orbitals or slight distortion can give a site a gradient or an asymmetry that the structure's symmetry forbids. Where it makes a site's atoms differ, the largest is given. An NQR line leaves out the hyperfine field of that order, which would split it.", "The remaining notes are on the crystal's structure and ground state.", "Without a U, r²SCAN can turn an insulating oxide or halide with moments into a metal.", "r²SCAN can give a metal moments that are too large, or that the real one lacks, and can choose the wrong order."], "caution": "Some of these results are doubtful; see the notes after them.", "structure": {"cell": {"a": 9.977, "c": 9.764}, "sites": [["Na", "18f", 0.0013, 0.2233, 0.6155], ["I", "3a", 0, 0, 0], ["F", "18f", -0.001, 0.2202, 0.3872], ["F", "18f", 0.0033, 0.1589, 0.8851]], "relaxed_in": "r²SCAN", "starting_structure": "a calculated one from the Alexandria database"}, "values": {"sites": {"Na": {"Vzz_1e21_V_per_m2": -1.54, "asymmetry": 0.51, "isotope": "23Na", "quadrupole_coupling_size_MHz": 3.88, "highest_NQR_line_MHz": 2.02}, "I": {"Vzz_1e21_V_per_m2": -0.14, "asymmetry": 0.0, "Vzz_axis": "along c", "isotope": "127I", "quadrupole_coupling_size_MHz": 2.38, "highest_NQR_line_MHz": 0.713}, "F1": {"Vzz_1e21_V_per_m2": 1.67, "asymmetry": 0.36}, "F2": {"Vzz_1e21_V_per_m2": 18.7, "asymmetry": 0.03}}}, "ground_state": {"method": "r²SCAN", "program": "dft", "energy_above_hull_meV_per_atom": 108, "magnetic_order": "ferromagnetic", "kind_of_order_is_decided_in_this_method": false}, "notes_on_the_results": {"notes": ["By Löwdin's projections, I's p orbital along the axis of Vzz holds 0.72 electrons, and the two across it 0.73 each on average. These counts move charge from anions to cations, so they compare only between sites with like neighbours, and to about 0.03 electron. In our tests an imbalance of under 0.2 electron followed the gradient poorly.", "At Na, F1 and F2, a coarser mesh of k-points may change the gradient by up to a quarter, or by 0.04 × 10²¹ V/m² where it is small.", "The remaining notes are on the crystal's structure and ground state.", "The magnetic order is undecided, since a rougher run with opposed spins, which are slight within the atomic spheres, ended near or below parallel spins and wasn't followed up.", "The ground state's Fermi level lies about 0.1 eV below a gap of about 4.3 eV, with 1 hole between them for every 19 atoms."]}, "run_times": {"this_property": ["r²SCAN single point with electric field gradients, 2 runs (19 atoms, spin-polarised): 30 s (320 k-points) and 63 s (800 k-points) on 16 vCPUs (Intel Xeon).", "r²SCAN single point (19 atoms, 320 k-points, spin-polarised): 25 s on 16 vCPUs (AMD EPYC).", "Together these used 31 vCPU-minutes."]}}